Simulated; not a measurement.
{"formula": "Rb2PdH4", "space_group": "P4_2/mnm", "property": "elastic stiffness", "method": {"name": "r²SCAN, from the stresses under strains of about 1% with the atoms relaxed, at 0 K", "program": "dft", "known_error": "In our tests of r²SCAN on semiconductors and insulators without moments, the bulk modulus was typically 6% from the measured one (167 crystals), and the shear modulus 4%, mostly too high (57)."}, "notes": ["The constants are the independent ones, in Voigt's notation, with x along a and y in the plane of a and b.", "The first three moduli are a polycrystal's, as Hill's means of Reuss's and Voigt's bounds, and they give the sound speeds and the Debye temperature. The hydrostatic bulk modulus is a single crystal's, in the limit of zero pressure. The minimum conductivity is Cahill's estimate of what vibrations alone would carry in the same solid fully disordered, at high temperature, and isn't the crystal's.", "An elastically stable crystal can still have unstable vibrations.", "The remaining notes are on the crystal's structure and ground state.", "The gap in r²SCAN is typically 20 to 30% too narrow, by our tests."], "values": {"bulk_modulus_GPa": 14.3, "shear_modulus_GPa": 6.6, "young_modulus_GPa": 17.1, "poisson_ratio": 0.3, "elastically_stable": true, "elastic_constants_GPa": {"C11": 24.9, "C12": 10.9, "C13": 9.3, "C33": 21.3, "C44": 5.7, "C66": 7.9}, "density_g_per_cm3": 3.17, "hydrostatic_bulk_modulus_GPa": 14.2, "bulk_modulus_bounds_GPa": [14.2, 14.5], "shear_modulus_bounds_GPa": [6.5, 6.6], "universal_anisotropy_index": 0.1, "bulk_over_shear_modulus": 2.18, "young_moduli_along_x_y_z_GPa": [18.6, 18.6, 16.5], "linear_compressibilities_along_x_y_z_per_TPa": [20.4, 20.4, 29.2], "longitudinal_sound_speed_km_per_s": 2.7, "transverse_sound_speed_km_per_s": 1.44, "mean_sound_speed_km_per_s": 1.61, "debye_temperature_K": 174, "minimum_lattice_thermal_conductivity_W_per_m_K": 0.41}, "structure": {"cell": {"a": 5.867, "c": 8.57}, "sites": [["Rb", "4d", 0, 0.5, 0.25], ["Pd", "2a", 0, 0, 0], ["H", "4e", 0, 0, 0.1921], ["H", "4f", 0.1987, 0.1987, 0]], "relaxed_in": "r²SCAN", "starting_structure": "a measured one, of the deuterated compound, from the Crystallography Open Database"}, "ground_state": {"method": "r²SCAN", "program": "dft", "energy_above_hull_meV_per_atom": 0, "magnetic_order": "none"}, "run_times": {"this_property": ["r²SCAN relaxation in a fixed cell for the elastic constants, 4 runs (14 atoms, 64 k-points): from 9 s to 15 s (both of those: 3 steps) on 16 vCPUs (AMD EPYC), summing to 45 s.", "r²SCAN relaxation in a fixed cell for the elastic constants (14 atoms, 64 k-points, 1 step): 11 s on 4 vCPUs (AMD EPYC).", "Together these used 13 vCPU-minutes."]}}